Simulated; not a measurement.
{"formula": "CePrN2", "space_group": "R-3m", "property": "orbital make-up of the electronic states", "method": {"name": "r²SCAN, with Löwdin's projections of the states", "program": "our DFT code", "known_error": "In our tests on 61 crystals, our DFT code and VASP agreed within 0.05 eV on a centre and 1 point on a share nine times in ten, but another choice of orbitals often changes a share by 10 to 60% of itself, and typically moves a centre by 0.1 eV, or by 0.3 for an early metal's d and 0.7 for a metal's p."}, "notes": ["Our DFT code projects the states on free atoms' orbitals, made orthogonal by Löwdin's method, and our own script averages over energy, so counts and shares are approximate.", "A shell's centre is the mean energy of the middle 80% of its filled states, over all its element's atoms, and its marks are the means around their 10% and 90% points. Its count includes its share of the bonds, so a formally empty shell has one too.", "What a shell has below the lowest energy that is counted, as in the 2s bands of N, O and F, is left out, so its count can be short.", "Energies are from the Fermi level, and states are counted down to −12 eV. A shell may have gaps between its marks, so its centre is a mean and needn't be a level. Weight in a distant band can pull a mark far out, and the centre too.", "Densities of states are of both spins, and are converged to about 5%, except beside narrow peaks and in dips. Those at the Fermi level are averaged over about 0.1 eV, so beside a steep edge they take in its tail.", "The rest of the states lies in shells that aren't named, such as most elements' outer s, or in no orbital, as between the atoms. Most metals' empty p shells aren't projected on, so their neighbours' counts and shares take in part of that weight.", "The d shells of Ce and Pr are wide enough to take in part of the neighbours' states, so their weight in the filled states and at the Fermi level can be too high.", "These states are calculated without spin–orbit coupling, which would split Ce 4f.", "The remaining notes are on the crystal's structure and ground state.", "Pr is calculated as trivalent, with its 4f electrons held in the core, so their moment and levels are left out. Its PAW file is pslibrary's, regenerated with an added f projector that was set by agreement with VASP.", "r²SCAN leaves the 4f electron of trivalent Ce at the Fermi level, which can make an insulator a metal. A partly filled 4f shell has several states in r²SCAN, and a calculation can end in one that is up to 0.1 eV per atom above the lowest.", "r²SCAN can give a metal moments that are too large, or that the real one lacks, and can choose the wrong order."], "caution": "The crystal's structure or ground state is in some doubt; see the notes after the results.", "structure": {"cell": {"a": 3.626, "c": 17.812}, "sites": [["Ce", "3a", 0, 0, 0], ["Pr", "3b", 0, 0, 0.5], ["N", "6c", 0, 0, 0.2552]], "relaxed_in": "r²SCAN", "starting_structure": "a calculated one from the Alexandria database"}, "values": {"filled_shells": {"Ce 5d": {"electrons_per_atom": 1.6, "centre_eV": -2.85, "lower_mark_eV": -3.9, "upper_mark_eV": -1.2}, "Ce 4f": {"electrons_per_atom": 1.0, "centre_eV": -1.13, "lower_mark_eV": -2.9, "upper_mark_eV": -0.1}, "Pr 5d": {"electrons_per_atom": 1.6, "centre_eV": -2.56, "lower_mark_eV": -3.8, "upper_mark_eV": -0.5}, "N 2p": {"electrons_per_atom": 4.0, "centre_eV": -2.7, "lower_mark_eV": -3.7, "upper_mark_eV": -1.8}}, "states_at_the_fermi_level_per_eV_per_atom": 0.52, "mean_states_per_eV_per_atom_in_ranges_from_the_fermi_level": {"−1.5 to 0 eV": 0.18, "−0.3 to 0 eV": 0.56, "0 to 0.3 eV": 0.6, "0 to 1.5 eV": 2.06}, "shares_at_the_fermi_level_percent": {"Ce 4f": 70, "Pr 5d": 18, "Ce 5d": 8, "N 2p": 4, "the rest": 1}, "states_at_the_fermi_level_per_eV_per_atom_of_its_element": {"Ce 5d": 0.16, "Ce 4f": 1.46, "Pr 5d": 0.37, "N 2p": 0.038}}, "ground_state": {"method": "r²SCAN", "program": "our DFT code", "energy_above_hull_meV_per_atom": 0, "magnetic_order_without_the_4f_moments_of_Pr": "antiferromagnetic", "kind_of_order_is_decided_in_this_method": false}, "notes_on_the_results": {"notes": ["Within 1.5 eV of the Fermi level the density of states, per eV and atom and averaged over about 0.1 eV, is highest (4.36) at +1.10 eV. It stays above half of that from +0.73 to +1.33 eV. Unaveraged, it is under 0.002, as in a gap or a very light band, from about −1.32 to −1.12 eV.", "The remaining notes are on the crystal's structure and ground state.", "Learned potentials relaxed some other structures of this formula and put them higher, and DFT didn't calculate them, so one may still be lower.", "The magnetic order is undecided, since the lowest states are too close to rank with confidence."]}, "run_times": {"this_property": ["Our DFT code, r²SCAN single point with density of states (8 atoms, 11×11×11 k-mesh, 21×21×21 k-mesh for the density of states, spin-polarised): 2.1 min on 16 vCPUs (Intel Xeon)."]}}